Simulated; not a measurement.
{"series": "Loss of F from GeFₙ as a radical, in the gas", "what_changes": "the number of ligands, n", "about": "These values are gathered from the members' own records, and the series may have further members that aren't given here. A pair of members is compared in the methods that have both. The methods disagree on it if two put it in opposite orders, each by more than any stated margin, and it's otherwise too close to tell if one is within that margin. Signs are counted likewise. A percentage is null where the mean size is within the margin. Agreement between methods doesn't show that they're right.", "quantities": [{"quantity": "the reaction's enthalpy at 298 K, in kJ/mol", "methods_and_checks": ["Single points, in Gaussian bases, on PBE0-D3(BJ) structures, with shared vibrational and spin–orbit terms. CCSD(T) is in a triple-zeta basis, with MP2's correction to quadruple zeta. A member may never have been made. The check that follows covers only the members that are marked as within it. On 36 measured main-group bond enthalpies (nearly all to H, halogens or alkyls, and none of them to Ga or In), ωB97M-V is off by a mean of 10 kJ/mol (3.1%), and passes the marks that were set beforehand."], "members": [{"member": "GeF4", "note": "It's within the check.", "ωB97M-V": 507.8, "PBE0-D3(BJ)": 498.4, "r²SCAN-D4": 505.4, "ωB97M(2)": 516.2, "CCSD(T)": 526.0}, {"member": "GeF3", "note": "It's within the check.", "ωB97M-V": 272.7, "PBE0-D3(BJ)": 280.7, "r²SCAN-D4": 300.1, "ωB97M(2)": 274.8, "CCSD(T)": 268.6}, {"member": "GeF2", "note": "It's within the check.", "ωB97M-V": 548.2, "PBE0-D3(BJ)": 536.4, "r²SCAN-D4": 550.4, "ωB97M(2)": 551.2, "CCSD(T)": 545.4}, {"member": "GeF", "note": "It's within the check.", "ωB97M-V": 506.7, "PBE0-D3(BJ)": 497.9, "r²SCAN-D4": 512.3, "ωB97M(2)": 506.5, "CCSD(T)": 497.6}], "agreement": {"margin": 4.0, "all methods": {"on_each_member's_sign": {"agree": 4, "disagree": 0}, "on_each_pair's_order": {"agree": 5, "disagree": 1}}, "PBE0-D3(BJ) against ωB97M-V": {"on_each_member's_sign": {"agree": 4, "disagree": 0}, "on_each_pair's_order": {"agree": 5, "disagree": 0, "too_close_to_tell": 1}, "mean_difference": -5.5, "mean_absolute_difference_as_percent_of_the_mean_size": 2.1, "mean_absolute_difference_in_changes_between_members_as_percent_of_their_mean_size": 7.2}, "r²SCAN-D4 against ωB97M-V": {"on_each_member's_sign": {"agree": 4, "disagree": 0}, "on_each_pair's_order": {"agree": 5, "disagree": 0, "too_close_to_tell": 1}, "mean_difference": 8.2, "mean_absolute_difference_as_percent_of_the_mean_size": 2.0, "mean_absolute_difference_in_changes_between_members_as_percent_of_their_mean_size": 11.2}, "ωB97M(2) against ωB97M-V": {"on_each_member's_sign": {"agree": 4, "disagree": 0}, "on_each_pair's_order": {"agree": 5, "disagree": 0, "too_close_to_tell": 1}, "mean_difference": 3.33, "mean_absolute_difference_as_percent_of_the_mean_size": 0.7, "mean_absolute_difference_in_changes_between_members_as_percent_of_their_mean_size": 3.2}, "CCSD(T) against ωB97M-V": {"on_each_member's_sign": {"agree": 4, "disagree": 0}, "on_each_pair's_order": {"agree": 5, "disagree": 0, "too_close_to_tell": 1}, "mean_difference": 0.55, "mean_absolute_difference_as_percent_of_the_mean_size": 1.9, "mean_absolute_difference_in_changes_between_members_as_percent_of_their_mean_size": 10.1}}}, {"quantity": "the length of the bond that breaks, in Å", "methods_and_checks": ["Relaxed in PBE0-D3(BJ), in the DFT code. On 33 measured gas-phase bond lengths, PBE0-D3(BJ) is off by a mean of 0.009 Å (0.5%), and passes the marks that were set beforehand."], "members": [{"member": "GeF4", "PBE0-D3(BJ)": 1.686}, {"member": "GeF3", "PBE0-D3(BJ)": 1.717}, {"member": "GeF2", "PBE0-D3(BJ)": 1.742}, {"member": "GeF", "PBE0-D3(BJ)": 1.752}]}]}